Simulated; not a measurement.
{"formula": "La3Y5S8", "space_group": "R-3m", "property": "orbital make-up of the electronic states", "method": {"name": "r²SCAN, with Löwdin's projections of the states", "program": "our DFT code", "known_error": "In our tests on 61 crystals, our DFT code and VASP agreed within 0.05 eV on a centre and 1 point on a share nine times in ten, but another choice of orbitals often changes a share by 10 to 60% of itself, and typically moves a centre by 0.1 eV, or by 0.3 for an early metal's d and 0.7 for a metal's p."}, "notes": ["Our DFT code projects the states on free atoms' orbitals, made orthogonal by Löwdin's method, and our own script averages over energy, so counts and shares are approximate.", "A shell's centre is the mean energy of the middle 80% of its filled states, over all its element's atoms, and its marks are the means around their 10% and 90% points. Its count includes its share of the bonds, so a formally empty shell has one too.", "Energies are from the Fermi level, and states are counted down to −12 eV, or −17 for La 5d, Y 4d and S 3p. A shell may have gaps between its marks, so its centre is a mean and needn't be a level. Weight in a distant band can pull a mark far out, and the centre too.", "Densities of states are of both spins, and are converged to about 5%, except beside narrow peaks and in dips. Those at the Fermi level are averaged over about 0.1 eV, so beside a steep edge they take in its tail.", "The rest of the states lies in shells that aren't named, such as most elements' outer s, or in no orbital, as between the atoms. Most metals' empty p shells aren't projected on, so their neighbours' counts and shares take in part of that weight.", "The d shells of La and Y are wide enough to take in part of the neighbours' states, so their weight in the filled states and at the Fermi level can be too high.", "The f shell of La is empty in the free atom, so its count is mixed in from other states, and its weight in the filled states and at the Fermi level depends much on the projection."], "structure": {"cell": {"a": 7.959, "c": 19.874}, "sites": [["La", "9d", 0.5, 0, 0.5], ["Y", "3a", 0, 0, 0], ["Y", "3b", 0, 0, 0.5], ["Y", "9e", 0.5, 0, 0], ["S", "6c", 0, 0, 0.2571], ["S", "18h", 0.1622, 0.8378, 0.5881]], "relaxed_in": "r²SCAN", "starting_structure": "a calculated one from the Alexandria database"}, "values": {"filled_shells": {"La 5d": {"electrons_per_atom": 2.2, "centre_eV": null, "lower_mark_eV": null, "upper_mark_eV": -0.3}, "La 4f": {"electrons_per_atom": 0.2, "centre_eV": -2.46, "lower_mark_eV": -5.5, "upper_mark_eV": -0.1}, "Y 4d": {"electrons_per_atom": 2.1, "centre_eV": null, "lower_mark_eV": null, "upper_mark_eV": -0.3}, "S 3p": {"electrons_per_atom": 4.6, "centre_eV": -5.2, "lower_mark_eV": -6.3, "upper_mark_eV": -4.4}}, "states_at_the_fermi_level_per_eV_per_atom": 0.48, "mean_states_per_eV_per_atom_in_ranges_from_the_fermi_level": {"−1.5 to 0 eV": 0.3, "−0.3 to 0 eV": 0.45, "0 to 0.3 eV": 0.54, "0 to 1.5 eV": 0.7}, "shares_at_the_fermi_level_percent": {"Y 4d": 45, "La 5d": 31, "La 4f": 9, "S 3p": 8, "the rest": 8}, "states_at_the_fermi_level_per_eV_per_atom_of_its_element": {"La 5d": 0.79, "La 4f": 0.22, "Y 4d": 0.69, "S 3p": 0.073}}, "ground_state": {"method": "r²SCAN", "program": "our DFT code", "energy_above_hull_meV_per_atom": 12, "magnetic_order": "none"}, "notes_on_the_results": {"notes": ["Part of La 5d lies far down, among the s bands, which pull its lower mark down to −10.5 eV, and can pull its centre too, which comes out at −3.60 eV, so neither is given as a value.", "Part of Y 4d lies far down, among the s bands, which pull its lower mark down to −10.9 eV, and can pull its centre too, which comes out at −3.97 eV, so neither is given as a value.", "Within 1.5 eV of the Fermi level the density of states, per eV and atom and averaged over about 0.1 eV, is highest (1.33) at the upper end of that range. Within 1.5 eV of the Fermi level it is lowest (0.15) at the lower end of that range."]}, "run_times": {"this_property": ["Our DFT code, r²SCAN single point with density of states (16 atoms, 6×6×6 k-mesh, 10×10×10 k-mesh for the density of states): 35 s on 16 vCPUs (AMD EPYC)."]}}